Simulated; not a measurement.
{"formula": "NH4ScAs2O7", "space_group": "P2_1/c", "property": "point defect", "of": {"defect": "N on O's site", "site": ["O", "4e", 0.4591, 0.7199, 0.2565]}, "method": {"name": "r²SCAN supercell at one k-point, searched from several starting structures in PBEsol, corrected for its size, and set against HSE06's band edges", "program": "VASP 6.6.1, with our DFT code for the band edges and the permittivity, and pydefect 0.10.1 for the correction"}, "notes": ["Only the nearest neighbours are listed, so longer bonds may be left out.", "The remaining notes are on the crystal's structure and ground state.", "The gap in r²SCAN is typically 20 to 30% too narrow, by our tests."], "caution": "Some of these results are doubtful; see the notes after them.", "structure": {"cell": {"a": 7.826, "b": 10.795, "c": 8.851, "beta": 107.8}, "sites": [["N", "4e", 0.1793, 0.1552, 0.0542], ["H", "4e", 0.1075, 0.1221, 0.1264], ["H", "4e", 0.0989, 0.2122, -0.0314], ["H", "4e", 0.2113, 0.08, -0.0023], ["H", "4e", 0.2967, 0.1964, 0.1214], ["Sc", "4e", 0.238, 0.6055, 0.2591], ["As", "4e", 0.1321, 0.5937, 0.8298], ["As", "4e", 0.4411, 0.6332, 0.6915], ["O", "4e", 0.0054, 0.5153, 0.2749], ["O", "4e", 0.0822, 0.7315, 0.741], ["O", "4e", 0.1467, 0.5964, 0.019], ["O", "4e", 0.306, 0.6121, 0.5075], ["O", "4e", 0.3435, 0.5493, 0.8156], ["O", "4e", 0.3582, 0.0691, 0.776], ["O", "4e", 0.4591, 0.7199, 0.2565]], "relaxed_in": "r²SCAN", "starting_structure": "a measured one from the Crystallography Open Database"}, "values": {"stable_charges": null, "transition_levels": null, "formation_energy_with_fermi_level_at_valence_band_top_eV": null, "formation_energy_with_fermi_level_in_mid_gap_eV": null}, "ground_state": {"method": "r²SCAN", "program": "our DFT code", "energy_above_hull_meV_per_atom": 20, "magnetic_order": "none"}, "notes_on_the_results": {"notes": ["The perfect crystal gains by a distortion that a defect or a carrier set off in another calculation, so it is probably unstable at 0 K, and these numbers are for the undistorted form.", "Charges from +3 to −1 were calculated, in a supercell of 120 atoms whose images lie 9.9 Å apart. There, at one mean-value k-point, away from Γ, VASP relaxed 17 defect structures with PBEsol, and then, with r²SCAN, the best at each charge that the defect held. A relaxation stops, often at its first step in the second functional, once it is predicted to gain under 4 meV more in the first or 8 meV in the second, and that gain is counted. One that runs out of steps may have up to 50 meV left. The size correction (after Kumagai and Oba) uses a static permittivity of 7.8 to 8.7 by axis. Of three sites it is on the one that is lowest at a charge of −1, by 0.02 and 0.32 eV in PBEsol. Its other charges were started only there, and on another site its levels may differ. Of the seven sites that O has, only three were calculated.", "The band edges are HSE06's, by our DFT code, 5.9 eV apart. Aligned by the mean electrostatic potential, HSE06's valence-band top lies 0.80 eV below r²SCAN's, and its conduction-band bottom 0.44 eV above r²SCAN's, whose gap is 4.64 eV with the supercell's settings. Unless it is said below, a deep level stays put while those edges move, so its depth changes by that edge's shift.", "The defect's levels aren't settled, since at a charge of +3 and +2 the whole cell rearranged. Started from the same rearrangement, the perfect supercell gains nothing that matters in PBEsol, so the rearrangement is the defect's own, and reaches too far for this cell.", "The study goes on without counting those runs of the defect, so none of the numbers below is settled. That leaves no calculated state at a charge of +3 and +2, though one there may be stable. It may lie far lower, so any formation energy below may be far too high, and any charge beyond those that were calculated is a guess. As the Fermi level rises through the gap, the defect's charge goes from +1 to 0, then −1. (+1/0) lies 1.78 eV above the valence-band top and 4.11 eV below the conduction-band bottom. (0/−1) lies 2.80 eV above the valence-band top and 3.09 eV below the conduction-band bottom. A missing state could only deepen the acceptor level.", "At a charge of −1, it has 1 H at 1.61 Å, 1 As at 1.69 Å and 1 Sc at 2.06 Å, where O had 1 As at 1.68 Å, 1 H at 1.90 Å and 1 Sc at 2.13 Å. At a charge of 0, with one unpaired electron and 83% of the atoms' spin on one N, it has 1 As at 1.78 Å, 1 H at 1.83 Å and 1 Sc at 2.23 Å, where O had 1 As at 1.68 Å, 1 H at 1.90 Å and 1 Sc at 2.13 Å. At a charge of +1, it has 1 O at 1.51 Å, 1 As at 1.84 Å and 1 Sc at 2.26 Å, where O had 1 As at 1.68 Å, 1 H at 1.90 Å and 1 Sc at 2.13 Å (of which 1 H is now 3.00 Å away), and lies 1.0 Å off the site, and 4 H atoms have moved 0.7 to 0.8 Å off their sites.", "Formation energy, not settled: 2.57 eV with the Fermi level in mid-gap (0.93 eV at the valence-band top and −0.38 eV at the conduction-band bottom), with chemical potentials, counted from the elements at 0 K, of 0.00 eV for N and −1.98 eV for O, in equilibrium with solid As₂O₃ from the Materials Project, solid H₂O from the Materials Project, solid Sc(OH)₃ from the Materials Project and solid ScAsO₄·H₂O (structure by analogy). By these energies the crystal can't form from H₂, N₂ and O₂ at 1000 K and 1 bar (−0.71 eV for H, −1.03 eV for N and −1.10 eV for O), so, of the growths that its competing phases allow, the one that needs the least of those gases is taken, whether or not it is the best. Where the energy is below zero, the defect would form until it had moved the Fermi level. These energies put the crystal 19 meV per atom above its competing phases of other formulas, which is within the functional's error, so it is taken as level with them, which narrows the chemical potentials' range or fixes them.", "At a charge of 0 the defect can capture an electron from the conduction-band bottom, which frees 3.09 eV. Its luminescence isn't settled, since its levels aren't, so these numbers are only for information. The atoms then move, by 2.6 amu^½ Å in mass-weighted distance, and give 1.44 eV to phonons, so the emission peaks at 1.65 eV. Of that relaxation, 0.40 eV is the correction for the cell's size, mostly for the ions' polarisation beyond it. The motion and its forces are only those within the cell. By the forces that set off that motion, the phonons' mean energy is 87 meV, and so the Huang–Rhys factor is 17. That makes the band 0.83 eV wide at half its height in the cold, and 0.86 eV at 300 K. The two states' parabolas cross 0.47 eV up, which is the classical barrier to capture without light. Any error in HSE06's gap passes into these energies.", "At a charge of +3, +2 and 0 at least one starting structure didn't settle, or rearranged the whole cell, and is left out.", "These further numbers aren't settled. States at a charge of +3 and +2 aren't counted, since the whole cell rearranged. If they are counted, then by r²SCAN's own states, at +3, +2, +1, 0 and −1, (+3/+2) lies 0.81 eV above the valence-band top, and (+2/+1) lies 1.09 eV above the valence-band top.", "The remaining notes are on the crystal's structure and ground state.", "Learned potentials relaxed some other structures of this formula and put them higher, and DFT didn't calculate them, so one may still be lower."], "on_the_method": {"known_error": "This sort of defect wasn't checked systematically, but donors' levels deeper than 0.1 eV were 0.4 eV from measured ones on average, and anion vacancies' 0.6 eV; formation energies were 0.5 eV off for Schottky and Frenkel pairs, nearly all in halides, and a like calculation of neutral oxygen vacancies was 0.8 eV off."}}, "run_times": {"this_property": ["Our DFT code, r²SCAN single point, 2 runs (60 atoms): 6 s (16 k-points) and 25 s (60 k-points) on 16 vCPUs.", "Our DFT code, HSE06 single point (60 atoms, 8 k-points): 3.4 min on 32 vCPUs (Intel Xeon).", "Our DFT code, r²SCAN single point with band energies (60 atoms, 36 k-points, bands at 4 k-points): 23 s on 16 vCPUs (Intel Xeon).", "Our DFT code, r²SCAN DFPT Γ-point phonons, permittivity and Born charges with their ground state (60 atoms, 16 k-points, further k-points of its own for the field's response): 6.0 min on 16 vCPUs (Intel Xeon).", "pydefect, finite-size charge corrections, 19 runs: 2 to 4 s each on 4 vCPUs, summing to 45 s.", "Its runs, timed or not, include those on the perfect crystal, and any on an element, but not those behind its hull of competing phases."]}}